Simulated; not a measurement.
{"formula": "Mg2Co3Ga", "space_group": "P6_3/mmc", "property": "orbital make-up of the electronic states", "method": {"name": "r²SCAN, with Löwdin's projections of the states", "program": "our DFT code", "known_error": "In our tests on 61 crystals, our DFT code and VASP agreed within 0.05 eV on a centre and 1 point on a share nine times in ten, but another choice of orbitals often changes a share by 10 to 60% of itself, and typically moves a centre by 0.1 eV, or by 0.3 for an early metal's d and 0.7 for a metal's p."}, "notes": ["Our DFT code projects the states on free atoms' orbitals, made orthogonal by Löwdin's method, and our own script averages over energy, so counts and shares are approximate.", "A shell's centre is the mean energy of the middle 80% of its filled states, over all its element's atoms, and its marks are the means around their 10% and 90% points. Its count includes its share of the bonds, so a formally empty shell has one too.", "Energies are from the Fermi level, and states are counted down to −12 eV, or −17 for Ga 4s and Ga 4p. A shell may have gaps between its marks, so its centre is a mean and needn't be a level. Weight in a distant band can pull a mark far out, and the centre too.", "Densities of states are of both spins, and are converged to about 5%, except beside narrow peaks and in dips. Those at the Fermi level are averaged over about 0.1 eV, so beside a steep edge they take in its tail.", "The rest of the states lies in shells that aren't named, such as most elements' outer s, or in no orbital, as between the atoms. Most metals' empty p shells aren't projected on, so their neighbours' counts and shares take in part of that weight.", "The remaining notes are on the crystal's structure and ground state.", "r²SCAN puts the magnetic metals Cr, Fe and Co too low in energy beside many of their compounds, so one that has been made can seem unstable, most of all where that element is among its competing phases.", "r²SCAN can give a metal moments that are too large, or that the real one lacks, and can choose the wrong order."], "caution": "The crystal's structure or ground state is in some doubt; see the notes after the results.", "values": {"filled_shells": {"Co 3d": {"electrons_per_atom": 7.9, "centre_eV": -2.38, "lower_mark_eV": -4.1, "upper_mark_eV": -0.8}, "Ga 4s": {"electrons_per_atom": 1.5, "centre_eV": -7.24, "lower_mark_eV": -9.2, "upper_mark_eV": -2.3}, "Ga 4p": {"electrons_per_atom": 3.1, "centre_eV": -3.65, "lower_mark_eV": -6.0, "upper_mark_eV": -0.9}}, "states_at_the_fermi_level_per_eV_per_atom": 0.32, "mean_states_per_eV_per_atom_in_ranges_from_the_fermi_level": {"−1.5 to 0 eV": 0.8, "−0.3 to 0 eV": 0.37, "0 to 0.3 eV": 0.44, "0 to 1.5 eV": 0.67}, "shares_at_the_fermi_level_percent": {"Co 3d": 61, "Ga 4p": 15, "Ga 4s": 1, "the rest": 23}, "states_at_the_fermi_level_per_eV_per_atom_of_its_element": {"Co 3d": 0.4, "Ga 4s": 0.012, "Ga 4p": 0.29}}, "structure": {"cell": {"a": 4.895, "c": 8.021}, "sites": [["Mg", "4f", "1/3", "2/3", 0.0679], ["Co", "6h", 0.8296, 0.6592, 0.25], ["Ga", "2a", 0, 0, 0]], "relaxed_in": "r²SCAN", "starting_structure": "a calculated one from the Open Quantum Materials Database"}, "ground_state": {"method": "r²SCAN", "program": "our DFT code", "energy_above_hull_meV_per_atom": 9, "magnetic_order": "ferromagnetic"}, "notes_on_the_results": {"notes": ["Within 1.5 eV of the Fermi level the density of states, per eV and atom and averaged over about 0.1 eV, is highest (1.19) at −1.35 eV. Within 1.5 eV of the Fermi level it is lowest (0.30) at −0.05 eV.", "The remaining notes are on the crystal's structure and ground state.", "The crystal lies 9 meV per atom above another structure of this formula, one from our own calculations in space group R-3m."]}, "run_times": {"this_property": ["Our DFT code, r²SCAN single point with density of states (12 atoms, 405 k-points, 2,048-point k-mesh for the density of states, spin-polarised): 42 s on 16 vCPUs (AMD EPYC)."]}}